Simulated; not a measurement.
{"property": "core-level binding energies and their shifts (XPS)", "surface": "Si(111), with one F on each top Si atom", "species": "ZrCl4 (zirconium tetrachloride), after a reaction on the surface. It is split into Cl3FZr (with F from the slab, bonded to the surface's F) and Cl (bonded to the surface's Si). Within the adsorbate 1 Zr–Cl bond opened. Within the slab 1 Si–F bond opened.", "structure_from": "r²SCAN+rVV10 in our DFT code relaxed it, after a search with a learned potential. That search was for the whole adsorbate and met this product on the way, so other products may lie lower, and the barrier to it wasn't calculated. In that functional it lies at -0.50 eV from the clean slab and the free adsorbate.", "series": ["Core levels of the products of the adsorption of the compounds MCl4 on Si(111), with one F on each top Si atom, changing the central atom M", "Core levels of the products of the adsorption of ZrCl4 on Si(111), changing how the surface is ended"], "slab": "The slab was cut from the bulk crystal, with 3 bilayers and an H-capped back. The lowest bilayer and its H are held. Here its cell has 54 Si, 9 H, 9 F, Zr and 4 Cl in all, on 1.15 nm², which makes 0.87 of the added species per nm². The full, ordered layer is an idealised ending.", "definition": "A binding energy is the energy that takes one electron out of that atom's core shell, with the other electrons relaxed and the nuclei held, as in the main line of an X-ray photoelectron spectrum (XPS). It counts from the clean face's vacuum level, with the substrate's own lines held where they are on the clean face, as spectra are aligned in practice. A measured spectrum counts from the sample's Fermi level, and so lies several eV lower, so it's the distances between the lines here, the substrate's included, that compare with one. A shift is this line less the other, so that a positive one is a higher binding energy. Its initial-state part is the change in the depth of the shell's Kohn–Sham level without a hole, and its final-state part is the rest, which is negative where the hole is better screened. Satellites, multiplets and vibrations are left out.", "method": "Plane-wave PAW DFT in VASP 6.6.1, in r²SCAN, HSE06 and PBEsol, all on that one structure, with a cutoff of 450 eV, real-space projectors, Gaussian smearing of 0.05 eV, a shifted 2×2 mesh, and the Coulomb kernel cut off across the vacuum. The PAW files are Si_GW, H, F, Zr_sv and Cl_GW. Each energy is the difference of two self-consistent total energies, with and without the hole (ΔSCF). The hole is spherical and has no spin, and the rest of the core is frozen. The runs have no spin. The electron leaves the slab. Our own classical correction turns the thin slab, with a hole in every cell, into a thick solid with one hole. It treats the hole as a charge in a layered dielectric (after Komsa and Pasquarello, Phys. Rev. Lett. 110, 095505, 2013), whose permittivity is the slab's own answer to a field in r²SCAN. With a hole the bands' fillings are held, with few or no empty bands, so VASP's warnings of too few bands and of their order are expected. The energy is minimised until a step gains under 3 meV, or for at most 16 steps (twice, if those still gain over 30), in PBEsol from the ground state's orbitals, and then in each other functional from the last one's. That aims at the state which grows out of the ground state, though where the hole pulls an empty level down, electrons can drift into it. HSE06 took one point of that mesh, plus r²SCAN's change from there to the whole mesh. Charges are Bader's, from critic2, and count the hole's own. They're only a rough guide to a shift, since a hole makes its atom's basin swell, and the border between two atoms of one element moves easily. So a species' gain of Bader electrons overstates what the hole draws from the slab, most of all where its atom is bonded to the surface. A bond here is a distance within about 0.4 Å of the sum of two covalent radii.", "scale": "The calculation gives only differences, so each functional is made to match one measured line of each element, which no shift depends on: Zr 3d5/2 at 178.8 eV from the Fermi level in zirconium (as given by the X-Ray Data Booklet), with HSE06 made to match r²SCAN on ZrCl4 gas instead; Cl 2p3/2 at 207.39 eV in HCl gas (as given by Beach, 1985); Si 2p3/2 at 107.1 eV in SiH4 gas (our estimate from the 107.3 eV that Ozaki et al., 2016 give for Si 2p, which we take for the doublet's centre); F 1s at 694.31 eV in HF gas (as given by Beach, 1985). ", "known_errors": "Our lab check was on bare and ended faces of Si, Ge, diamond and SiC, small organic molecules on Si and Ge, and bare III–V faces. r²SCAN missed 31 measured shifts between two lines of one element in one sample by 0.12 eV on average, or 25% of their mean size (HSE06 by 0.12 eV and PBEsol by 0.14 eV), and by 0.6 at most, and had the right sign in 24 of the 25 of 0.2 eV or more. It missed 6 distances between lines of unlike elements by 0.17 eV on average, or 0.06% (HSE06 by 0.16 eV and PBEsol by 0.24 eV), and by 0.3 at most. In a change of those from one species or surface to another it missed by 0.23 eV, or 25% of the changes' mean size. That met our own marks. It had no case like this one, with such a species on this sort of substrate, so these values' errors may be larger. A transition metal's own line in a compound is less sure: r²SCAN missed 6 measured shifts of Ti, Cr, Fe and Co between gases by 0.45 eV on average, or 18% (HSE06 by 0.30 eV). The scale of Zr is set in a metallic crystal, and carries over to other materials less well. On such scales r²SCAN's binding energies of gases were off from measurements by -0.1 to +0.1 eV for Sn, -1.2 to -0.3 eV for Ti, -1.1 to -0.3 eV for Cr, +0.3 to +0.4 eV for Fe and +0.2 to +0.9 eV for Co (at most 0.3%), and no other element was tested. A distance between such a line and another element's has that error too, and shifts between like compounds should be surer. On the molecules by which we chose the PAW files, r²SCAN's shifts differed on average from those of all-electron PySCF, whose whole core relaxes, by 0.05 eV for Zr (2%; 4 molecules; 0.05 eV in the final-state part alone), 0.09 eV for Cl (3%; 7 molecules; 0.03 eV in the final-state part alone), 0.18 eV for Si (7%; 6 molecules; 0.11 eV in the final-state part alone) and 0.03 eV for F (3%; 8 molecules; 0.01 eV in the final-state part alone). In tests on a few insulators and semiconductors, a line moved by 0.03 eV on average and 0.16 at most with the holes twice as far apart, at the same coverage (21 holes, in PBEsol); by 0.03 eV on average and 0.10 at most with a thicker slab (9 holes, in PBEsol); by 0.01 eV on average and 0.08 at most with a finer k-mesh (15 holes, in PBEsol); by 0.03 eV on average and 0.13 at most with a cutoff of 600 eV and exact projectors (9 holes, in r²SCAN). No shift of a surface species from a free molecule was checked against measurements, and such a one also has the error of the face's vacuum level. The lines are for this coverage, and include the field of the species in the other cells. In three PBEsol tests outside metals, a quarter of the coverage moved a line by 0.14 to 0.37 eV, or 14 to 27% of the species' change to the vacuum level. A line also depends on its structure: bonds 0.02 Å shorter moved one molecule's Hf 4f by 0.22 eV.", "substrate": {"about": "Its own lines are of a hole on one atom near the clean slab's middle, which is only 5 Å under its outermost atoms, moved by their initial-state shifts to the mean of that element's atoms there.", "binding_energy_eV": {"Si 2p3/2": {"r²SCAN": 105.99, "HSE06": 106.18, "PBEsol": 106.06}}, "electronic_permittivity_in_the_slab's_middle_in_r²SCAN": 10.9, "change_of_the_vacuum_level_from_the_clean_face's_in_r²SCAN_eV": -0.08}, "lines": [{"line": "Zr 3d5/2", "atom": "Zr1", "which_is": "Zr in Cl3Zr, bonded to 3 Cl, and to 2 F of the surface", "atoms_like_it_with_itself": 1, "bond_lengths_ang": {"Cl": [2.32, 2.32, 2.33], "surface F": [1.95, 2.54]}, "height_over_the_clean_face's_outermost_heavy_atom_ang": 1.9, "doubt": "Its energy was slow to settle, probably as electrons drifted into a level that the hole pulls down. So every functional's value may include some or all of that transfer, and a measured line may be split, or lie higher. ", "binding_energy_eV": {"r²SCAN": 188.77, "HSE06": 188.83, "PBEsol": 188.33}, "shifts": [{"from": "free ZrCl4's Zr bonded to 4 Cl", "eV": {"r²SCAN": -0.58, "HSE06": -0.53, "PBEsol": -0.62}, "initial-state_part_in_r²SCAN_eV": 0.45, "final-state_part_in_r²SCAN_eV": -1.03}], "in_r²SCAN": {"bader_charge_without_and_with_the_hole_e": [2.44, 2.41], "species'_gain_of_bader_electrons_with_the_hole": 0.27, "correction_for_the_hole's_images_already_included_eV": 3.24}}, {"line": "Cl 2p3/2", "atom": "Cl2", "which_is": "Cl, bonded to Si of the surface", "atoms_like_it_with_itself": 1, "bond_lengths_ang": {"surface Si": [2.08]}, "height_over_the_clean_face's_outermost_heavy_atom_ang": 0.5, "binding_energy_eV": {"r²SCAN": 205.41, "HSE06": 205.43, "PBEsol": 205.32}, "shifts": [{"from": "free ZrCl4's Cl bonded to Zr", "eV": {"r²SCAN": -0.59, "HSE06": -0.59, "PBEsol": -0.69}, "initial-state_part_in_r²SCAN_eV": 1.11, "final-state_part_in_r²SCAN_eV": -1.7}], "in_r²SCAN": {"bader_charge_without_and_with_the_hole_e": [-0.72, -0.01], "species'_gain_of_bader_electrons_with_the_hole": 0.24, "correction_for_the_hole's_images_already_included_eV": 2.73}}, {"line": "Cl 2p3/2", "atom": "Cl3", "which_is": "Cl in Cl3Zr, bonded to Zr", "atoms_like_it_with_itself": 3, "bond_lengths_ang": {"Zr": [2.33]}, "height_over_the_clean_face's_outermost_heavy_atom_ang": 2.5, "binding_energy_eV": {"r²SCAN": 205.04, "HSE06": 205.07, "PBEsol": 205.02}, "shifts": [{"from": "free ZrCl4's Cl bonded to Zr", "eV": {"r²SCAN": -0.96, "HSE06": -0.95, "PBEsol": -0.99}, "initial-state_part_in_r²SCAN_eV": 0.13, "final-state_part_in_r²SCAN_eV": -1.09}], "in_r²SCAN": {"bader_charge_without_and_with_the_hole_e": [-0.57, 0.12], "species'_gain_of_bader_electrons_with_the_hole": 0.14, "correction_for_the_hole's_images_already_included_eV": 3.28}}, {"line": "Si 2p3/2", "atom": "Si4", "which_is": "surface Si bonded to 3 Si, and to Cl of the species", "atoms_like_it_with_itself": 1, "bond_lengths_ang": {"Si": [2.33, 2.35, 2.36], "species Cl": [2.08]}, "height_over_the_clean_face's_outermost_heavy_atom_ang": -1.6, "binding_energy_eV": {"r²SCAN": 106.75, "HSE06": 106.94, "PBEsol": 106.73}, "shifts": [{"from": "the substrate's own line", "eV": {"r²SCAN": 0.77, "HSE06": 0.76, "PBEsol": 0.67}, "initial-state_part_in_r²SCAN_eV": 0.53, "final-state_part_in_r²SCAN_eV": 0.24}], "in_r²SCAN": {"bader_charge_without_and_with_the_hole_e": [0.65, -0.57], "correction_for_the_hole's_images_already_included_eV": 2.51}}, {"line": "F 1s", "atom": "F5", "which_is": "surface F bonded to Zr of the species", "atoms_like_it_with_itself": 1, "bond_lengths_ang": {"species Zr": [1.95]}, "height_over_the_clean_face's_outermost_heavy_atom_ang": 0.1, "binding_energy_eV": {"r²SCAN": 691.09, "HSE06": 691.07, "PBEsol": 691.01}, "in_r²SCAN": {"bader_charge_without_and_with_the_hole_e": [-0.74, -0.03], "correction_for_the_hole's_images_already_included_eV": 2.94}}, {"line": "F 1s", "atom": "F6", "which_is": "surface F bonded to Si, and to Zr of the species", "atoms_like_it_with_itself": 1, "bond_lengths_ang": {"Si": [1.65], "species Zr": [2.54]}, "height_over_the_clean_face's_outermost_heavy_atom_ang": 0.0, "binding_energy_eV": {"r²SCAN": 692.47, "HSE06": 692.45, "PBEsol": 692.29}, "in_r²SCAN": {"bader_charge_without_and_with_the_hole_e": [-0.87, -0.09], "correction_for_the_hole's_images_already_included_eV": 2.75}}], "agreement_of_the_functionals": {"shifts_whose_sign_they_agree_on": 4, "shifts_whose_sign_they_disagree_on": 0, "their_mean_span": "0.08 eV, or 12% of the shifts' mean size"}, "clean_face's_top_atoms'_binding_energies_in_r²SCAN_eV": ["F bonded to Si, 0.0 Å deep: 691.84", "Si bonded to F and 3 Si, 1.6 Å deep: 106.94", "Si bonded to 4 Si, 2.4 Å deep: 105.70"], "structure": {"about": "In Å, with z along the outward normal. The atoms with lines are numbered, and the rest of the species and the slab's nearest atoms follow.", "cell_ang": [[11.531, 0.0, 0.0], [-5.766, 9.986, 0.0], [0.0, 0.0, 24.0]], "atoms": ["Zr1 0.00 0.00 0.00", "Cl2 -0.62 -3.14 -1.41", "Cl3 1.93 -1.14 0.61", "Si4 -0.68 -2.70 -3.45", "F5 -0.70 -0.26 -1.80", "F6 1.52 0.80 -1.86", "Cl -1.69 -0.85 1.34", "Cl 0.13 2.24 0.59", "Si 1.27 0.70 -3.49", "Si -0.69 -4.88 -4.29", "Si 1.23 -1.55 -4.18", "Si -2.60 -1.53 -4.15", "F -2.94 0.90 -1.87", "Si -2.66 0.72 -3.44", "Si 3.17 1.80 -4.29", "Si -0.70 1.79 -4.18", "F -0.71 4.09 -1.88", "F 3.21 -2.71 -1.87", "F 1.22 -6.02 -1.91", "F 3.16 3.97 -1.90", "F 5.07 0.71 -1.90"]}, "run_times": ["the ground state of a slab in VASP, in PBEsol and then r²SCAN, with its answer to a field (77 atoms): 884 s on 16 vCPUs (AMD EPYC).", "the ground state of a slab in VASP, in PBEsol and then r²SCAN and then HSE06 (77 atoms): 959 s on 16 vCPUs (AMD EPYC).", "a core hole of a slab in VASP, in PBEsol and then r²SCAN, 6 runs (77 atoms): 242 to 501 s each on 16 vCPUs (AMD EPYC, Intel Xeon).", "a core hole of a slab in VASP, in PBEsol and then r²SCAN and then HSE06, 6 runs (77 atoms): 356 to 772 s each on 16 vCPUs (AMD EPYC, Intel Xeon)."]}